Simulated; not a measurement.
{"formula": "LiIn(CO3)2", "space_group": "R-3", "property": "relaxed structure and formation energy", "method": {"name": "r²SCAN", "program": "dft", "known_error": "On oxides and halides in our tests, it missed measured formation enthalpies by 0.07 eV per atom and volumes by 1% on average. Its competing phases and elements may have used any of our builds. Put on one zero, their energies agreed within 0.13 meV per atom in nine of ten, but about one magnetic run in fifty ended in another state."}, "notes": ["A learned potential took the relaxation's first steps, and DFT finished it. No distortion of lower symmetry was looked for, except any that an order of spins or orbitals brings, so the crystal may be unstable against one.", "The hull is built from a list of measured and predicted phases of these elements, in the same method. Most of those were relaxed by a learned potential and then loosely by DFT, which in a few left the potential's cell as it was.", "Our list of phases has no other structure of this formula, so none was compared.", "The gap in r²SCAN is typically 20 to 30% too narrow, by our tests."], "values": {"formation_energy_eV_per_atom": -1.754, "energy_above_hull_meV_per_atom": 0, "cohesive_energy_eV_per_atom": 5.38, "band_gap_eV": 4.18, "gap_is_direct": false, "least_direct_gap_eV": 5.05, "density_g_per_cm3": 4.05, "volume_Å3_per_atom": 9.92, "magnetic_order": "none", "dimensions_of_bonding": 3, "is_polar": false, "nearest_neighbours_Å": {"C–O": 1.28, "Li–O": 2.15, "In–O": 2.17}, "neighbours": {"Li": "6 O at 2.15 Å [LiO₆ octahedron]", "In": "6 O at 2.17 Å [InO₆ octahedron]", "C": "3 O at 1.28 Å", "O": "1 C at 1.28 Å, 1 Li at 2.15 Å and 1 In at 2.17 Å"}, "shortest_distances_of_other_pairs_Å": {"Li–In": 3.74}, "lowest_mixture_of_other_formulas": [{"formula": "CO2", "space_group": "Pa-3", "share_of_atoms": 0.45, "formation_energy_eV_per_atom": -1.365, "structure_is_from": "the Materials Project"}, {"formula": "Li2CO3", "space_group": "C2/c", "share_of_atoms": 0.3, "formation_energy_eV_per_atom": -2.024, "structure_is_from": "the Materials Project"}, {"formula": "In2O3", "space_group": "Ia-3", "share_of_atoms": 0.25, "formation_energy_eV_per_atom": -1.851, "structure_is_from": "the Materials Project"}], "energy_above_that_mixture_meV_per_atom": -70}, "structure": {"cell": {"a": 4.738, "c": 15.308}, "sites": [["Li", "3a", 0, 0, 0], ["In", "3b", 0, 0, 0.5], ["C", "6c", 0, 0, 0.2487], ["O", "18f", 0.0072, 0.2747, 0.7511]], "relaxed_in": "r²SCAN", "before_relaxation": {"source": "a guess, made by putting other elements into another crystal's structure, and relaxing or resizing it with learned potentials", "space_group": "R-3", "cell": {"a": 4.73, "c": 15.378}, "sites": [["Li", "3a", 0, 0, 0], ["In", "3b", 0, 0, 0.5], ["C", "6c", 0, 0, 0.2487], ["O", "18f", 0.0076, 0.2753, 0.7511]]}}, "notes_on_the_results": {"notes": ["Through its 6 O, Li shares corners with 6 In and 6 C. Through its 6 O, In shares corners with 6 Li and 6 C. Through its 3 O, C shares corners with 3 Li and 3 In.", "The formation energy is relative to bcc Li, tetragonal In, graphite and O₂ molecules.", "The relaxed crystal is itself among the listed phases, one built by analogy with a form of NaInC₂O₆.", "No moments survive from a start with parallel spins.", "The band gap is indirect, from the zone-boundary point k = (0, 0.5, 1) to the zone-boundary point k = (0, 0, 1.5). The least direct gap lies at Γ. Here k is in the reciprocal axes of the conventional cell."]}, "run_times": {"relaxation_and_ground_state": ["The learned potential PET-MAD, first guess at the structure, which DFT may not use (10 atoms): 14 s on 4 vCPUs (AMD EPYC).", "r²SCAN single point, 2 runs (10 atoms): 6 s (100 k-points, spin-polarised) and 7 s (432 k-points) on 4 vCPUs.", "r²SCAN relaxation (10 atoms, 100 k-points, 4 steps): 8 s on 4 vCPUs (AMD EPYC).", "r²SCAN single point with band energies, 3 runs (10 atoms, 100 k-points): from 5 s (bands at 26 k-points) to 10 s (bands at 139 k-points) on 4 vCPUs (Intel Xeon), summing to 21 s.", "Together these used 3.7 vCPU-minutes."]}}